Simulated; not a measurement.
{"formula": "Au2InTe3", "space_group": "Cc", "property": "band gap", "method": {"name": "HSE06, without phonons or spin–orbit coupling, but for the values that name the coupling", "program": "dft", "known_error": "In our tests HSE06 closed several narrow gaps, of up to 0.3 eV, and an optical one of 0.75 eV. A zero can also be false where the real crystal has a lower symmetry."}, "notes": ["The calculation keeps the crystal's symmetry, so it could miss a gap that needs orbitals or charges to order, or atoms to pair."], "values": {"band_gap_eV": 0.0, "band_gap_with_spin_orbit_eV": 0.0}, "structure": {"cell": {"a": 7.762, "b": 13.403, "c": 7.712, "beta": 109.47}, "sites": [["Au", "4a", 0, 0.0811, 0], ["Au", "4a", 0.0179, 0.2536, 0.5054], ["In", "4a", 0.0226, 0.4125, 0.0177], ["Te", "4a", 0.3776, 0.0865, 0.1275], ["Te", "4a", 0.3848, 0.2586, 0.6372], ["Te", "4a", 0.4053, 0.4134, 0.1338]], "relaxed_in": "r²SCAN+rVV10", "starting_structure": "a calculated one from the Alexandria database"}, "ground_state": {"method": "r²SCAN+rVV10", "program": "dft", "energy_above_hull_meV_per_atom": 71, "band_gap_eV": 0.0, "band_gap_with_spin_orbit_eV": 0.0, "magnetic_order": "none"}, "notes_on_the_results": {"notes": ["When HSE06 is made self-consistent with spin–orbit coupling, there is still no gap."]}, "run_times": {"this_property": ["HSE06 single point with band energies (12 atoms, 36 k-points, bands at 6 k-points): 54 s on 16 vCPUs (AMD EPYC).", "r²SCAN+SOC single point with band energies (12 atoms, 80 k-points, with a search for the band edges over many further k-points): 75 s on 16 vCPUs (AMD EPYC).", "HSE06+SOC single point with band energies (12 atoms, 36 k-points, bands at 3 k-points): 4.9 min on 32 vCPUs (AMD EPYC).", "r²SCAN single point (12 atoms, 3×3×3 k-mesh): 14 s on 4 vCPUs (AMD EPYC).", "r²SCAN single point (12 atoms, 294 k-points): 26 s on 16 vCPUs (AMD EPYC).", "r²SCAN single point with band energies (12 atoms, 5×5×5 k-mesh, bands at 189 k-points): 42 s on 16 vCPUs (AMD EPYC).", "Together these used 3.5 vCPU-hours."]}}